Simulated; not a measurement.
{"formula": "NiP2O7", "space_group": "P-1", "property": "magnetic ordering temperature, exchange couplings and magnons", "method": {"name": "r²SCAN+U (U = 2.4 eV on Ni) fit to collinear orders' energies, with a classical Monte Carlo", "program": "The DFT code and UppASD 6.0.2", "known_error": "On oxides and fluorides with a U it was mostly too low, and came within a quarter of the measured ordering temperature for 7 of 9 in our first test but only 1 of 11 in a second, where it gave 0.1 to 2 times the measured one, and it was far too high for a ferromagnetic iodide."}, "notes": ["The couplings are from the energies of collinear orders, with the relaxed crystal held. 22 runs were made, in cells of up to 40 atoms. The k-meshes have 36 to 80 points.", "The Curie–Weiss temperature is much rougher than an ordering temperature, and can have the wrong sign where couplings compete.", "With the same couplings, quantum spins S would have mean-field and Curie–Weiss temperatures (S + 1)/S times as large as these classical ones.", "With a U the couplings and magnons may still be too strong. Classical spins order too low, which can hide that in the temperature.", "The remaining notes are on the crystal's structure and ground state.", "In our tests on oxides, the gap in r²SCAN with a U missed measured ones by 0.5 eV on average, and was about as often too wide as too narrow.", "r²SCAN+U can choose the wrong magnetic order, or give one to a crystal that really has none."], "caution": "Some of these results are doubtful; see the notes after them.", "structure": {"cell": {"a": 6.441, "b": 6.516, "c": 6.695, "alpha": 89.3, "beta": 113.36, "gamma": 94.08}, "sites": [["Ni", "2i", 0.1045, 0.357, 0.2044], ["P", "2i", 0.2216, 0.8524, 0.2454], ["P", "2i", 0.3487, 0.6137, 0.6572], ["O", "2i", 0.0603, 0.6688, 0.1305], ["O", "2i", 0.118, 0.0527, 0.2378], ["O", "2i", 0.1917, 0.6619, 0.7643], ["O", "2i", 0.2522, 0.4145, 0.5248], ["O", "2i", 0.3494, 0.7938, 0.4927], ["O", "2i", 0.4002, 0.9054, 0.1509], ["O", "2i", 0.4091, 0.4007, 0.1879]], "relaxed_in": "r²SCAN+U (U = 2.4 eV on Ni)", "starting_structure": "a calculated one from the Alexandria database"}, "values": {"curie_temperature_K": null}, "ground_state": {"method": "r²SCAN+U", "program": "dft", "energy_above_hull_meV_per_atom": 222, "magnetic_order": "ferromagnetic"}, "notes_on_the_results": {"notes": ["The fit is too poor for any of the figures below to be given as a value. Such a misfit comes from couplings of more than two spins, from orbitals that are filled differently in different orders, or from longer couplings than could be fitted.", "They are fitted to E = −Σ J e·e over pairs of unit vectors, so a positive J favours parallel spins. There are 7 couplings, out to 6.5 Å, which take in those of longer bonds. Of the couplings, 2 are too small to tell from none, and taken as none. The fit misses the energies by 8.9 meV per spin, where those energies span 100 meV per spin. The spins are Ni 4.0 μB, by the orders' net moments.", "The chief couplings in meV, each with the first atom's number of such neighbours: Ni–Ni +52.1 (1 at 5.07 Å), +11.0 (1 at 5.24 Å), +19.1 (1 at 5.29 Å), −15.3 (1 at 6.48 Å), +10.5 (2 at 6.52 Å).", "All of one atom's couplings add up to: Ni +88.0 meV.", "This order isn't quite stable in the model, but cooling it in UppASD finds nothing that is lower by a thousandth of its energy.", "In a classical Monte Carlo (UppASD) it orders at 162 K, against 340 K in mean field. In one direction the order has next to no stiffness, so the Monte Carlo's figure depends much on the shape of the sample that was simulated, and isn't given as a value. The Curie–Weiss temperature is +340 K for these classical spins.", "Magnons, by UppASD's linear spin-wave theory without anisotropy: their band is 103 meV wide, and some spins twist almost freely, at least in one direction, so no stiffness is given for the long waves.", "The remaining notes are on the crystal's structure and ground state.", "Another structure of this formula, one from the Materials Project in space group P2_1, lies 30 meV per atom below the crystal."]}, "run_times": {"this_property": ["r²SCAN+U single point, 22 runs (spin-polarised): from 12 s (20 atoms, 80 k-points) to 64 s (40 atoms, 40 k-points) on 16 vCPUs, summing to 11 min.", "UppASD, classical Heisenberg Monte Carlo temperature scan with the model's ground state and spin waves (2 spins and 6 couplings per cell, supercells of some thousands of spins): 37 s on 16 vCPUs (AMD EPYC).", "Together these used 3.1 vCPU-hours."]}}